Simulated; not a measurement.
{"formula": "Cu2RuO5", "space_group": "C2/m", "property": "band gap and magnetic moments under pressure", "method": {"name": "r²SCAN, from cells of slightly less and more volume with the shape and atoms relaxed, at 0 K", "program": "dft", "known_error": "In our tests of r²SCAN on nine mostly stiff crystals without moments, the gap's dE/d ln V was on average 1.0 eV from the measured one and its dE/dP 7 meV per GPa, though a soft crystal's error per GPa can be many times that, and those tests say nothing of a magnet's slopes."}, "notes": ["The remaining notes are on the crystal's structure and ground state.", "r²SCAN binds monovalent Cu in oxides too weakly against divalent Cu and the metal, by about 0.1 eV for each Cu atom in our test against measurement. So it makes Cu₂O unstable against CuO and Cu, though the real one is stable.", "r²SCAN can choose the wrong magnetic order, or give one to a crystal that really has none."], "caution": "Some of these results are doubtful; see the notes after them.", "structure": {"cell": {"a": 9.551, "b": 6.343, "c": 8.154, "beta": 121.36}, "sites": [["Cu", "4e", 0.25, 0.25, 0], ["Cu", "4i", 0.0502, 0, 0.1997], ["Ru", "4i", 0.391, 0, 0.6848], ["O", "4i", 0.156, 0, 0.0367], ["O", "4i", 0.2547, 0, 0.4352], ["O", "4i", 0.3033, 0, 0.8266], ["O", "8j", 0.0302, 0.2792, 0.7615]], "relaxed_in": "r²SCAN", "starting_structure": "a calculated one from the Open Quantum Materials Database"}, "values": {"gap_slope_with_pressure_meV_per_GPa": -22.2, "gap_slope_with_log_volume_eV": 0.82, "least_direct_gap_slope_with_log_volume_eV": 0.62, "log_moment_slope_with_log_volume": -0.06, "hydrostatic_bulk_modulus_GPa": 37.0}, "ground_state": {"method": "r²SCAN", "program": "dft", "energy_above_hull_meV_per_atom": 110, "band_gap_eV": 0.06, "magnetic_order": "antiferromagnetic"}, "notes_on_the_results": {"notes": ["With 1% less and more volume (steps of 0.01 in ln V), and the shape and atoms relaxed, in the same magnetic order, the pressure changes by +0.40 and −0.34 GPa, which is a bulk modulus of 37.0 GPa. Each 1% of volume changes a by 0.34%, b by 0.30% and c by 0.73%, and the angles too.", "The r²SCAN gap changes by −7 meV when squeezed and by +9 meV when stretched, so dE/d ln V is 0.82 eV and dE/dP is −22.2 meV per GPa.", "The least direct gap changes by −5 meV when squeezed and by +8 meV when stretched, so its dE/d ln V is 0.62 eV and its dE/dP is −16.9 meV per GPa.", "The integral of the spin density's size, which is 0.38 μB per atom, changes by +0.05% when squeezed and by −0.07% when stretched, so d ln m/d ln V is −0.06.", "Its elastic constants didn't settle whether the structure is mechanically stable, and these results are for it with its symmetry kept.", "A slope of under 1 eV in the volume is within the method's error, so even its sign is unsure.", "The remaining notes are on the crystal's structure and ground state.", "Against the structure on which the magnetic orders were first compared, the lowest one's relaxation shifts atoms by up to 0.15 Å.", "Without a U, the gap in r²SCAN of a compound with moments on an open d shell can be several times too narrow.", "The ground state leaves out spin–orbit coupling, which is strong on Ru, and can change or remove the moments, and with them the order and any gap."]}, "run_times": {"this_property": ["r²SCAN relaxation in a fixed cell, 7 runs (32 atoms, 240 k-points, spin-polarised): from 76 s (2 steps) to 3.2 min (7 steps) on 16 vCPUs (AMD EPYC), summing to 18 min.", "r²SCAN single point with band energies, 3 runs (32 atoms, 240 k-points, bands at 165 k-points, spin-polarised): 1.8 to 2.4 min each on 16 vCPUs (AMD EPYC), summing to 6.0 min.", "Together these used 6.3 vCPU-hours."]}}